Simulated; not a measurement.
{"formula": "Ba2IrPtN", "space_group": "P4/mmm", "property": "orbital make-up of the electronic states", "method": {"name": "r²SCAN+rVV10, with Löwdin's projections of the states", "program": "our DFT code", "known_error": "In our tests on 61 crystals, our DFT code and VASP agreed within 0.05 eV on a centre and 1 point on a share nine times in ten, but another choice of orbitals often changes a share by 10 to 60% of itself, and typically moves a centre by 0.1 eV, or by 0.3 for an early metal's d and 0.7 for a metal's p."}, "notes": ["Our DFT code projects the states on free atoms' orbitals, made orthogonal by Löwdin's method, and our own script averages over energy, so counts and shares are approximate.", "A shell's centre is the mean energy of the middle 80% of its filled states, over all its element's atoms, and its marks are the means around their 10% and 90% points. Its count includes its share of the bonds, so a formally empty shell has one too.", "What a shell has below the lowest energy that is counted, as in the 2s bands of N, O and F, is left out, so its count can be short.", "Energies are from the Fermi level, and states are counted down to −12 eV, or −17 for Ba 5p. A shell may have gaps between its marks, so its centre is a mean and needn't be a level. Weight in a distant band can pull a mark far out, and the centre too.", "Densities of states are of both spins, and are converged to about 5%, except beside narrow peaks and in dips. Those at the Fermi level are averaged over about 0.1 eV, so beside a steep edge they take in its tail.", "The rest of the states lies in shells that aren't named, such as most elements' outer s, or in no orbital, as between the atoms. Most metals' empty p shells aren't projected on, so their neighbours' counts and shares take in part of that weight.", "The empty d shell of Ba is projected on for the shares, and not for the counts.", "The d shell of Ba is wide enough to take in part of the neighbours' states, so its weight at the Fermi level can be too high.", "These states are calculated without spin–orbit coupling, which would split Ba 5p, Ir 5d and Pt 5d."], "values": {"filled_shells": {"Ba 5p": {"electrons_per_atom": 6.0, "centre_eV": -13.07, "lower_mark_eV": -13.6, "upper_mark_eV": -12.3}, "Ir 5d": {"electrons_per_atom": 7.7, "centre_eV": -2.53, "lower_mark_eV": -5.6, "upper_mark_eV": -1.1}, "Pt 5d": {"electrons_per_atom": 9.5, "centre_eV": -1.59, "lower_mark_eV": -2.2, "upper_mark_eV": -1.0}, "N 2p": {"electrons_per_atom": 4.1, "centre_eV": -4.64, "lower_mark_eV": -7.3, "upper_mark_eV": -1.8}}, "states_at_the_fermi_level_per_eV_per_atom": 0.2, "mean_states_per_eV_per_atom_in_ranges_from_the_fermi_level": {"−1.5 to 0 eV": 0.92, "−0.3 to 0 eV": 0.28, "0 to 0.3 eV": 0.22, "0 to 1.5 eV": 0.27}, "shares_at_the_fermi_level_percent": {"Ir 5d": 37, "Ba 5d": 28, "N 2p": 22, "Pt 5d": 6, "the rest": 7}, "states_at_the_fermi_level_per_eV_per_atom_of_its_element": {"Ba 5d": 0.14, "Ir 5d": 0.37, "Pt 5d": 0.064, "N 2p": 0.22}}, "structure": {"cell": {"a": 5.681, "c": 3.725}, "sites": [["Ba", "2e", 0, 0.5, 0.5], ["Ir", "1a", 0, 0, 0], ["Pt", "1c", 0.5, 0.5, 0], ["N", "1b", 0, 0, 0.5]], "relaxed_in": "r²SCAN+rVV10", "starting_structure": "a calculated one from the Alexandria database"}, "ground_state": {"method": "r²SCAN+rVV10", "program": "our DFT code", "energy_above_hull_meV_per_atom": 76, "magnetic_order": "none"}, "notes_on_the_results": {"notes": ["Within 1.5 eV of the Fermi level the density of states, per eV and atom and averaged over about 0.1 eV, is highest (2.71) at −1.45 eV. It stays above half of that from −2.23 to −1.18 eV, which reaches beyond those 1.5 eV. Within 1.5 eV of the Fermi level it is lowest (0.20) at −0.05 eV."]}, "run_times": {"this_property": ["Our DFT code, r²SCAN+rVV10 single point with density of states, 2 runs (5 atoms, 360 k-points, 2,592-point k-mesh for the density of states): 38 to 39 s each on 4 vCPUs (AMD EPYC).", "Of these, the runs added for the analysis of the shells (methods run: r²SCAN+rVV10) used 2.5 vCPU-minutes.", "Of these, the runs added for the analysis of the Fermi level (methods run: r²SCAN+rVV10) used 2.6 vCPU-minutes.", "A calculation may also rest on runs that weren't added for it."]}}